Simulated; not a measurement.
{"formula": "Y4SnTe2Se", "space_group": "P2/m", "property": "relaxed structure and formation energy", "method": {"name": "r²SCAN+rVV10", "program": "dft"}, "notes": ["A learned potential took the relaxation's first steps, and DFT finished it. No distortion of lower symmetry was looked for, except any that an order of spins or orbitals brings, so the crystal may be unstable against one.", "The values with spin–orbit coupling rest on a further run, with no atom moved. All the others leave it out.", "The hull is built from a list of measured and predicted phases of these elements, in the same method. Most of those were relaxed by a learned potential and then loosely by DFT, which in a few left the potential's cell as it was.", "In our tests the cohesive energies of 22 transition metals missed by 0.4 eV per atom on average, and a compound carries its elements' errors in proportion.", "The states at the Fermi level are averaged over about 0.1 eV.", "A label such as Y1 counts that element's sites, in the structure's order.", "Our list of phases has no other structure of this formula, so none was compared."], "structure": {"cell": {"a": 7.381, "b": 4.288, "c": 7.499, "beta": 109.28}, "sites": [["Y", "2m", 0.2616, 0, 0.7729], ["Y", "2n", 0.2471, 0.5, 0.2328], ["Sn", "1a", 0, 0, 0], ["Te", "1f", 0, 0.5, 0.5], ["Te", "1g", 0.5, 0, 0.5], ["Se", "1e", 0.5, 0.5, 0]], "relaxed_in": "r²SCAN+rVV10", "before_relaxation": {"source": "a calculated one from the Alexandria database", "space_group": "P2/m", "cell": {"a": 7.428, "b": 4.311, "c": 7.55, "beta": 109.4}, "sites": [["Y", "2m", 0.2625, 0, 0.7739], ["Y", "2n", 0.2483, 0.5, 0.2332], ["Sn", "1a", 0, 0, 0], ["Te", "1f", 0, 0.5, 0.5], ["Te", "1g", 0.5, 0, 0.5], ["Se", "1e", 0.5, 0.5, 0]]}}, "values": {"formation_energy_eV_per_atom": -1.566, "energy_above_hull_meV_per_atom": 19, "cohesive_energy_eV_per_atom": 5.13, "band_gap_eV": 0.0, "states_at_fermi_level_per_eV_per_atom": 0.37, "unenhanced_sommerfeld_coefficient_mJ_per_K2_per_mol_of_atoms": 0.86, "density_g_per_cm3": 5.99, "volume_Å3_per_atom": 28.01, "magnetic_order": "none", "formation_energy_with_spin_orbit_eV_per_atom": -1.562, "band_gap_with_spin_orbit_eV": 0.0, "states_at_fermi_level_with_spin_orbit_per_eV_per_atom": 0.37, "dimensions_of_bonding": 3, "is_polar": false, "nearest_neighbours_Å": {"Y–Se": 2.94, "Y–Sn": 2.97, "Y–Te": 3.1}, "neighbours": {"Y1": "2 Se at 2.94 Å, 1 Sn at 2.97 Å and 3 Te (1 at 3.11 and 2 at 3.15 Å)", "Y2": "1 Se at 2.95 Å, 2 Sn at 2.98 Å and 3 Te (2 at 3.10 and 1 at 3.12 Å) [YSeTe₃, with angles of 87, 91 and 177°]", "Sn": "6 Y (2 at 2.97 and 4 at 2.98 Å) [octahedron, angles 87 to 93°]", "Te1": "6 Y (2 at 3.12 and 4 at 3.15 Å)", "Te2": "6 Y (4 at 3.10 and 2 at 3.11 Å)", "Se": "6 Y (4 at 2.94 and 2 at 2.95 Å)"}, "lowest_mixture_of_other_formulas": [{"formula": "Y3SnTe2", "space_group": "C2/c", "share_of_atoms": 0.577, "formation_energy_eV_per_atom": -1.426, "structure_is_from": "Alexandria"}, {"formula": "Y2TeSe", "space_group": "P6_3/mmc", "share_of_atoms": 0.231, "formation_energy_eV_per_atom": -1.85, "structure_is_by_analogy": true}, {"formula": "Y5Se6", "space_group": "C2/m", "share_of_atoms": 0.106, "formation_energy_eV_per_atom": -2.163, "structure_is_from": "Alexandria"}, {"formula": "Y5Sn3Se", "space_group": "P6_3/mcm", "share_of_atoms": 0.086, "formation_energy_eV_per_atom": -1.234, "structure_is_by_analogy": true}], "energy_above_that_mixture_meV_per_atom": 19}, "notes_on_the_results": {"notes": ["Through its 3 Te and 2 Se, Y1 shares edges with 8 Y, and corners with 9 Y (Y–Se/Te–Y 87 to 180°). Through its 3 Te and 1 Se, Y2 shares edges with 5 Y, and corners with 10 Y (Y–Se/Te–Y 87 to 180°). That count leaves out Sn.", "The formation energy is relative to hcp Y (ferromagnetic in r²SCAN+rVV10, unlike the real metal; the moments lower that metal by about 40 meV per Y atom), grey Sn, trigonal Te and trigonal Se.", "No lower state came from starting with parallel or opposed spins."], "on_the_method": {"known_error": "On compounds with a large volume per atom in our tests, it missed measured formation enthalpies by 0.06 eV per atom and volumes by 1.7% on average. Its competing phases and elements may have used any of our builds. Put on one zero, their energies agreed within 0.13 meV per atom in nine of ten, but about one magnetic run in fifty ended in another state."}}, "run_times": {"relaxation_and_ground_state": ["The learned potential PET-MAD, first guess at the structure, which DFT may not use (8 atoms): 10 s on 4 vCPUs (AMD EPYC).", "r²SCAN+rVV10 single point, 2 runs (8 atoms): 13 s (128 k-points, light settings) and 18 s (48 k-points, spin-polarised) on 4 vCPUs (AMD EPYC).", "r²SCAN+rVV10 single point, 9 runs: from 7 s (8 atoms, 128 k-points, spin-polarised, light settings) to 15 s (16 atoms, 64 k-points, spin-polarised, light settings) on 16 vCPUs (AMD EPYC), summing to 98 s.", "r²SCAN+rVV10 relaxation (8 atoms, 168 k-points, 5 steps): 11 s on 16 vCPUs (AMD EPYC).", "r²SCAN+rVV10 single point with band energies (8 atoms, 224 k-points, bands at 311 k-points): 11 s on 16 vCPUs (AMD EPYC).", "r²SCAN+rVV10 single point with density of states (8 atoms, 80 k-points, 640-point k-mesh for the density of states): 7 s on 16 vCPUs (AMD EPYC).", "r²SCAN+rVV10+SOC single point with density of states (8 atoms, 80 k-points, 640-point k-mesh for the density of states): 27 s on 16 vCPUs (AMD EPYC).", "Together these used 44 vCPU-minutes."]}}